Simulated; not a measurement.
{"formula": "CuMgGe2O6", "space_group": "C2/c", "property": "refractive index and optical absorption", "method": {"name": "r²SCAN by independent particles, moved to HSE06's gap, without excitons, local fields, phonons or spin–orbit coupling", "program": "dft", "known_error": "We have no test on magnets, and in our tests on 54 other crystals with direct gaps over 1.2 eV, it missed the refractive index measured below the gap by 3% on average."}, "notes": ["The onsets share the error of HSE06's gap. In our tests on nine magnetic oxides of copper, HSE06's gap was always wider than the measured one, by 1.4 eV on average.", "The remaining notes are on the crystal's structure and ground state.", "r²SCAN can choose the wrong magnetic order, or give one to a crystal that really has none."], "caution": "Some of these results are doubtful; see the notes after them.", "values": {"refractive_index_at_long_wavelengths": 1.79, "electronic_permittivity": 3.2, "refractive_index_at_589_nm": 1.82, "refractive_index_at_589_nm_by_polarisation": {"at 39° from c": 1.79, "along b": 1.81, "at 51° from a": 1.85}, "birefringence_at_long_wavelengths": 0.062, "birefringence_at_589_nm": 0.069, "abbe_number": 39, "onset_of_direct_absorption_at_1_per_μm_eV": 3.58, "onset_above_band_gap_eV": 0.0, "onset_of_direct_absorption_at_10_per_μm_eV": 4.33, "direct_absorption_at_589_nm_per_μm": 0, "efficiency_of_an_ideal_solar_cell_0.5_μm_thick_by_direct_absorption_percent": 0.8}, "structure": {"cell": {"a": 9.66, "b": 9.175, "c": 5.096, "beta": 102.84}, "sites": [["Cu", "4e", 0, 0.0958, 0.25], ["Mg", "4e", 0, 0.7315, 0.25], ["Ge", "8f", 0.2003, 0.4062, 0.3036], ["O", "8f", 0.1132, 0.096, 0.6174], ["O", "8f", 0.1193, 0.2619, 0.1216], ["O", "8f", 0.1415, 0.4314, 0.6109]], "relaxed_in": "r²SCAN", "starting_structure": "a calculated one from the Alexandria database"}, "ground_state": {"method": "r²SCAN", "program": "dft", "energy_above_hull_meV_per_atom": 52, "magnetic_order": "antiferromagnetic"}, "notes_on_the_results": {"notes": ["Every transition is moved up by 2.68 eV, which makes the least direct gap 3.58 eV, as in HSE06. That is also its band gap.", "The transition across r²SCAN's least direct gap is forbidden or nearly so: its Kane energy 2|p|²/m is under 0.01 eV. No transition at that point up to 3.0 eV higher has a mean Kane energy of 1 eV.", "Some polarisation reaches 1 per μm at 3.58 eV, and at 3.73 eV all of them do, a spread of 0.16 eV. The first polarisation lies nearly perpendicular to the ab plane and the last at 5° from a, 89° apart.", "Up to 11 eV, the mean ε₂, smoothed by 0.1 eV, has 5 peaks, of which the lowest in energy and the most prominent are 0.51 at 4.3 eV, 0.63 at 5.5 eV, 1.3 at 6.2 eV and 1.9 at 7.6 eV.", "The shift exceeds the gap that it corrects, so the strength of the absorption near the edge is uncertain. Where that absorption is strong, the index is uncertain too, even at long wavelengths. In a magnet one shift for all transitions is crude, and those within an ion's own shell, which colour many such crystals, are missing.", "The remaining notes are on the crystal's structure and ground state.", "Learned potentials relaxed some other structures of this formula and put them higher, and DFT didn't calculate them, so one may still be lower.", "Without a U, the gap in r²SCAN of a compound with moments on an open d shell can be several times too narrow."]}, "run_times": {"this_property": ["HSE06 single point with band energies (40 atoms, 20 k-points, bands at 7 k-points, spin-polarised): 77 s on 32 vCPUs (AMD EPYC).", "r²SCAN single point with independent-particle optics (40 atoms, 96 k-points, 289 bands, k·p interpolation between the k-points, spin-polarised): 2.5 min on 16 vCPUs (AMD EPYC).", "r²SCAN single point with independent-particle optics (40 atoms, 96 k-points, 1 k-point for the optics, 49 empty bands, spin-polarised): 1.7 min on 16 vCPUs (AMD EPYC).", "Together these used 1.8 vCPU-hours."]}}